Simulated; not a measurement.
{"material": "amorphous SiO₂/largely crystalline HfO₂ with an oxide layer of 75% Li and 25% Th", "family": "dipole layers between amorphous silica and largely crystalline hafnia", "design": {"dopant": "Th", "codopant": "Li", "share": 75}, "added_cations_1e14_per_cm2": {"Li": 5.44, "Th": 1.81}, "method": "Learned potentials made this structure. NEP89 quenched the two films, and PET-MAD relaxed them, and then, with every mass set to 25 u, melted the middle of the stack at 5000 K, held it at 3200 K for 4.5 ps, cooled it to 1400 K in 9 ps and then to 100 K, and relaxed it. r²SCAN at 500 eV (PAW, Γ point, dipole correction) then relaxed it for up to 12 steps, towards 0.12 eV/Å. Atoms tagged 0 stayed where the potentials put them, and those tagged 2 moved as one body. The undoped stacks' and crystalline oxides' values were calculated beforehand in the DFT code, with the same PAW files. A threshold shift is the vacuum step of a blank, which is the same stack with a layer of HfO₂, less this stack's.", "check_against_measurements": "This method missed its check: for six elements, differences between mean shifts were 0.32 V off, where 0.25 was allowed and predicting no change gives 0.44. That supports a large change's direction, and not its size. The other quantities are unchecked. No measured shift was compared for Li. No measured shift was compared for Th.", "limits": "There is no silicon channel, gate metal or fixed charge, and the layer was put at the interface by hand. The potentials have no explicit long-range electrostatics. PET-MAD's energies favour large dipoles more than r²SCAN's do, so it probably exaggerates differences between layers. The slab's free faces can set its gap. The melt's height is fixed by an assumed volume for each oxide, which the added thickness mostly repeats.", "note": "This is one small glass. Its step scatters from glass to glass by 0.6 to 1.2 V, depending on the layer, so only the mean of many is a prediction. A state's shares are as the DFT code divides it among the atoms, and another division would give other shares.", "zero_of_the_shifts": "The blank only adds HfO₂ to HfO₂, which should shift nothing, yet its vacuum step lies 0.26 ± 0.05 V from that of the stack with no layer, for an unknown cause. So the zero of these shifts is unsure by about that much, and those from the blank were mostly more negative than the measured ones.", "threshold_shift_of_all_cells_V": {"mean": -0.895, "standard_error": 0.072, "cells": 128, "mean_from_the_stack_with_no_layer": -0.631}, "r2SCAN": {"vacuum_step_hafnia_less_silica_eV": -1.234, "slab_gap_eV": 4.434, "highest_filled_state_shares": {"O": 0.94, "Si": 0.04, "Hf": 0.0, "Li": 0.02, "Th": 0.0}, "lowest_empty_state_shares": {"O": 0.39, "Si": 0.0, "Hf": 0.61, "Li": 0.0, "Th": 0.0}, "threshold_shift_V": -0.588, "largest_force_left_eV_per_angstrom": 0.126, "dopants": {"Li": {"effective_coordination_number": 2.9, "oxygen_bond_angstrom": 1.961, "share_of_its_oxygens_on_Si": 0.53, "share_of_its_oxygens_on_Hf": 0.53}, "Th": {"effective_coordination_number": 4.66, "oxygen_bond_angstrom": 2.288, "share_of_its_oxygens_on_Si": 0.55, "share_of_its_oxygens_on_Hf": 0.45}}, "Si_O_Si_bridges": 42, "oxygens_on_one_Si": 12, "O_O_bonds": 0}, "structure_from_the_learned_potentials": {"cell_angstrom": [10.5, 10.5, 28.0], "elements": "O O Si O O O O O O Si Si Si Si O O Si O Si O O O Si Si O O Si O O Si O O O O Si O Si Si O O Si O O O O O O O O Si O O O Si O O O O Si Si Si Si O Si Si O O O O O Si O O Hf O O Hf O Hf Hf O O O Hf Hf O O Hf O Hf O Hf O O O Hf O Hf O O O O O Hf O O O O O O O O O O O O O O O O Hf O O Hf Hf O O O Hf O O Hf Hf O O O Hf O O Hf Hf O Hf Hf Hf Li Li Li O Li O O O O Li O Li Th Th O", "tags": "110010010100100011101110111010101001111001101001011001010110000100111010212121212121211122222212111112212222111211112111111211222211222212212122111111111111111", "positions_angstrom": [[0.622, 3.119, 13.745], [4.474, 8.529, 9.932], [0.344, 5.976, 6.222], [9.718, 9.804, 5.41], [4.465, 2.824, 10.783], [4.152, 6.838, 7.908], [7.251, 0.693, 5.294], [9.736, 6.23, 10.675], [0.529, 8.757, 7.529], [8.169, 9.3, 10.526], [0.458, 9.596, 8.901], [3.5, 6.407, 6.481], [5.662, 5.682, 11.672], [6.832, 5.11, 6.772], [0.654, 3.058, 7.953], [5.507, 4.121, 6.64], [7.102, 10.308, 9.768], [1.531, 9.003, 11.554], [7.806, 5.461, 9.142], [6.113, 8.684, 7.914], [1.36, 2.481, 10.479], [5.481, 3.62, 9.737], [8.16, 6.359, 10.404], [4.323, 5.068, 6.024], [1.455, 10.46, 12.289], [1.222, 10.449, 13.984], [5.419, 4.458, 12.736], [5.189, 3.599, 8.148], [0.404, 2.119, 9.283], [5.562, 2.706, 5.768], [7.288, 5.896, 11.727], [8.28, 10.356, 7.498], [8.027, 1.479, 12.052], [6.818, 10.139, 8.181], [4.544, 0.043, 5.378], [2.069, 2.721, 14.239], [4.62, 3.02, 12.426], [5.102, 9.691, 12.273], [9.642, 9.431, 9.865], [5.759, 1.071, 5.931], [3.595, 9.379, 7.528], [5.015, 7.047, 12.114], [6.935, 3.078, 10.179], [9.48, 6.137, 7.151], [3.08, 3.079, 12.951], [8.721, 3.647, 7.502], [3.735, 7.748, 5.519], [1.62, 9.134, 9.946], [0.486, 8.895, 5.894], [9.358, 2.21, 9.835], [9.693, 6.157, 13.414], [1.92, 6.02, 6.699], [4.563, 8.34, 8.332], [1.419, 5.676, 12.297], [1.916, 9.595, 5.45], [5.257, 5.182, 10.204], [0.292, 7.362, 5.325], [4.433, 8.446, 11.546], [8.309, 2.66, 10.983], [8.717, 0.44, 6.026], [3.476, 9.358, 5.9], [0.119, 4.393, 5.743], [10.071, 3.192, 6.737], [0.037, 6.43, 12.05], [9.642, 1.796, 6.024], [0.574, 0.648, 8.525], [2.893, 8.288, 12.025], [2.325, 1.091, 14.484], [5.444, 1.873, 13.117], [8.234, 5.179, 7.639], [7.669, 7.826, 10.054], [5.866, 0.78, 7.528], [6.716, 5.812, 21.179], [7.978, 9.389, 12.101], [4.968, 6.926, 20.888], [6.76, 6.453, 17.069], [6.715, 4.439, 22.651], [5.197, 3.835, 18.467], [1.469, 3.148, 22.279], [8.115, 7.942, 17.588], [3.218, 4.44, 22.65], [6.639, 10.436, 18.889], [8.468, 8.399, 22.275], [3.187, 1.666, 16.855], [1.47, 9.654, 20.692], [10.373, 3.207, 18.174], [8.629, 4.125, 18.622], [10.247, 5.616, 19.102], [3.216, 5.812, 21.177], [3.217, 9.689, 22.651], [10.217, 0.566, 21.175], [10.217, 4.442, 22.652], [3.218, 1.998, 22.706], [6.718, 7.248, 22.704], [1.453, 9.879, 18.596], [1.469, 4.403, 20.695], [10.013, 6.888, 17.406], [10.365, 7.516, 15.624], [4.997, 5.249, 17.113], [3.12, 3.105, 18.365], [5.327, 7.81, 17.704], [8.466, 4.404, 20.696], [8.468, 3.148, 22.279], [10.431, 8.54, 18.417], [10.218, 2.0, 22.703], [3.216, 7.248, 22.702], [4.968, 1.677, 20.889], [10.218, 7.251, 22.703], [8.846, 3.797, 12.002], [1.87, 9.072, 14.515], [4.35, 10.429, 16.665], [8.466, 9.653, 20.691], [8.569, 0.497, 17.008], [10.179, 0.421, 19.126], [5.146, 2.399, 16.945], [3.272, 0.432, 19.059], [8.467, 6.928, 20.887], [3.175, 5.59, 19.103], [6.778, 5.395, 18.98], [6.973, 1.607, 16.365], [2.903, 8.46, 18.275], [6.991, 0.224, 14.861], [6.692, 0.263, 12.918], [6.717, 0.563, 21.178], [8.61, 5.368, 17.025], [7.123, 2.878, 18.272], [10.217, 9.692, 22.645], [1.468, 8.399, 22.275], [4.967, 9.65, 20.694], [1.469, 1.68, 20.888], [8.57, 9.723, 18.534], [1.501, 4.365, 18.562], [4.968, 4.401, 20.693], [6.718, 1.998, 22.704], [6.718, 9.69, 22.65], [4.968, 8.396, 22.277], [7.809, 2.978, 15.307], [8.467, 1.679, 20.887], [3.217, 0.563, 21.179], [3.519, 6.73, 17.444], [1.467, 6.928, 20.886], [4.785, 9.635, 18.435], [10.216, 5.814, 21.179], [4.968, 3.147, 22.277], [1.106, 3.766, 11.908], [9.702, 1.848, 13.356], [3.624, 9.166, 15.318], [1.482, 5.866, 17.082], [2.487, 1.485, 11.379], [3.425, 7.174, 15.521], [0.376, 8.051, 12.176], [1.458, 0.66, 17.102], [6.889, 6.195, 15.127], [10.256, 1.479, 17.409], [10.222, 0.296, 14.293], [8.868, 10.036, 15.229], [1.554, 6.826, 14.493], [8.034, 4.753, 13.966], [2.603, 3.252, 15.667]]}, "structure_after_r2SCAN": {"cell_angstrom": [10.5, 10.5, 28.0], "elements": "O O Si O O O O O O Si Si Si Si O O Si O Si O O O Si Si O O Si O O Si O O O O Si O Si Si O O Si O O O O O O O O Si O O O Si O O O O Si Si Si Si O Si Si O O O O O Si O O Hf O O Hf O Hf Hf O O O Hf Hf O O Hf O Hf O Hf O O O Hf O Hf O O O O O Hf O O O O O O O O O O O O O O O O Hf O O Hf Hf O O O Hf O O Hf Hf O O O Hf O O Hf Hf O Hf Hf Hf Li Li Li O Li O O O O Li O Li Th Th O", "tags": "110010010100100011101110111010101001111001101001011001010110000100111010212121212121211122222212111112212222111211112111111211222211222212212122111111111111111", "positions_angstrom": [[0.658, 3.219, 13.87], [4.55, 8.543, 9.924], [0.344, 5.976, 6.222], [9.718, 9.804, 5.41], [4.454, 2.885, 10.835], [4.152, 6.838, 7.908], [7.251, 0.693, 5.294], [9.819, 6.463, 10.517], [0.529, 8.757, 7.529], [8.199, 9.34, 10.502], [0.458, 9.596, 8.901], [3.5, 6.407, 6.481], [5.856, 5.642, 11.717], [6.832, 5.11, 6.772], [0.654, 3.058, 7.953], [5.507, 4.121, 6.64], [7.108, 10.341, 9.767], [1.723, 9.008, 11.452], [7.832, 5.53, 9.127], [6.113, 8.684, 7.914], [1.361, 2.452, 10.457], [5.5, 3.649, 9.751], [8.226, 6.413, 10.386], [4.323, 5.068, 6.024], [1.839, 10.472, 12.141], [1.673, 10.46, 13.845], [5.608, 4.406, 12.734], [5.189, 3.599, 8.148], [0.395, 2.098, 9.264], [5.562, 2.706, 5.768], [7.475, 5.826, 11.72], [8.28, 10.356, 7.498], [8.025, 1.842, 12.202], [6.818, 10.139, 8.181], [4.544, 0.043, 5.378], [2.144, 2.84, 14.325], [4.629, 3.104, 12.502], [5.203, 9.621, 12.279], [9.65, 9.377, 9.814], [5.759, 1.071, 5.931], [3.595, 9.379, 7.528], [5.196, 7.016, 12.135], [6.973, 3.099, 10.142], [9.48, 6.137, 7.151], [3.201, 3.488, 13.21], [8.721, 3.647, 7.502], [3.735, 7.748, 5.519], [1.691, 9.13, 9.856], [0.486, 8.895, 5.894], [9.329, 2.042, 9.758], [9.937, 6.135, 13.248], [1.92, 6.02, 6.699], [4.563, 8.34, 8.332], [1.558, 5.704, 11.94], [1.916, 9.595, 5.45], [5.353, 5.203, 10.247], [0.292, 7.362, 5.325], [4.58, 8.375, 11.522], [8.408, 2.737, 10.887], [8.717, 0.44, 6.026], [3.476, 9.358, 5.9], [0.119, 4.393, 5.743], [10.071, 3.192, 6.737], [0.183, 6.503, 11.867], [9.642, 1.796, 6.024], [0.574, 0.648, 8.525], [3.016, 8.136, 11.898], [2.613, 1.249, 14.292], [5.302, 1.81, 13.105], [8.234, 5.179, 7.639], [7.601, 7.867, 10.176], [5.866, 0.78, 7.528], [7.213, 5.463, 20.684], [8.158, 9.624, 12.057], [5.464, 6.576, 20.393], [7.235, 6.166, 16.635], [7.212, 4.09, 22.156], [5.601, 3.594, 18.044], [1.966, 2.799, 21.784], [8.606, 7.63, 17.107], [3.715, 4.09, 22.155], [7.126, 10.155, 18.412], [8.964, 8.049, 21.78], [3.637, 1.316, 16.658], [1.967, 9.304, 20.197], [10.818, 2.846, 17.71], [9.126, 3.812, 18.117], [10.747, 5.257, 18.575], [3.713, 5.463, 20.681], [3.714, 9.34, 22.156], [10.714, 0.216, 20.68], [10.714, 4.093, 22.157], [3.714, 1.649, 22.211], [7.214, 6.899, 22.209], [1.906, 9.465, 18.128], [1.966, 4.054, 20.2], [10.498, 6.602, 16.924], [10.899, 7.554, 15.3], [5.465, 4.972, 16.636], [3.637, 2.732, 18.158], [5.824, 7.518, 17.235], [8.962, 4.054, 20.201], [8.964, 2.799, 21.784], [10.884, 8.133, 18.106], [10.714, 1.651, 22.208], [3.713, 6.899, 22.206], [5.464, 1.328, 20.393], [10.714, 6.902, 22.208], [9.243, 3.936, 11.58], [2.453, 9.132, 14.305], [4.882, 10.179, 16.28], [8.962, 9.304, 20.196], [9.027, 0.128, 16.574], [10.673, 0.066, 18.637], [5.527, 2.193, 16.51], [3.735, 0.112, 18.564], [8.964, 6.579, 20.392], [3.673, 5.232, 18.565], [7.28, 5.12, 18.504], [7.382, 1.291, 16.166], [3.426, 8.125, 17.87], [7.204, 0.007, 14.611], [6.723, 0.367, 12.798], [7.214, 0.213, 20.683], [9.111, 5.057, 16.475], [7.54, 2.593, 17.927], [10.713, 9.342, 22.15], [1.965, 8.049, 21.78], [5.464, 9.301, 20.199], [1.966, 1.331, 20.393], [9.064, 9.37, 18.076], [1.999, 4.006, 17.894], [5.465, 4.052, 20.198], [7.215, 1.649, 22.209], [7.215, 9.34, 22.155], [5.464, 8.047, 21.782], [8.338, 2.571, 15.082], [8.964, 1.33, 20.392], [3.714, 0.214, 20.684], [4.009, 6.444, 16.935], [1.964, 6.579, 20.391], [5.28, 9.289, 17.996], [10.713, 5.464, 20.684], [5.465, 2.798, 21.782], [0.964, 3.79, 11.761], [9.749, 1.672, 13.747], [4.315, 9.009, 14.815], [1.96, 5.695, 16.55], [2.755, 1.482, 10.938], [3.967, 7.027, 15.047], [0.543, 8.12, 12.119], [1.932, 0.26, 16.664], [7.29, 5.917, 14.712], [10.718, 1.096, 16.898], [10.652, 0.164, 14.189], [9.238, 9.633, 14.766], [2.042, 6.882, 14.074], [8.593, 4.456, 13.782], [2.562, 3.125, 15.891]]}, "run_times": ["melt and quench of 2 cells with the learned potential PET-MAD, 64 runs (159 atoms): 2,558 to 6,768 s each on 4 vCPUs (AMD EPYC, Intel Xeon).", "r²SCAN relaxation, 128 runs (159 atoms): 116 to 1,027 s each on 16 vCPUs (AMD EPYC, Intel Xeon).", "HSE06 single point, 4 runs (159 atoms): 545 to 753 s each on 16 vCPUs (Intel Xeon)."]}